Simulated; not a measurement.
{"formula": "K14In4O13", "space_group": "P2_1/c", "property": "band gap", "method": {"name": "HSE06, without phonons or spin–orbit coupling, but for the values that name the coupling", "program": "dft", "known_error": "In our tests on 31 oxides and halides of Zn, Cd, Ga, In, Ge, Sn or Sb, HSE06's gap was nearly always narrower than the measured one, by 0.55 eV on average."}, "notes": ["Coordinates of k are in the reciprocal axes of the conventional cell."], "values": {"band_gap_eV": 3.31, "gap_type": "direct", "valence_top_at": "Γ", "conduction_bottom_at": "Γ", "least_direct_gap_eV": 3.31, "band_gap_with_spin_orbit_eV": 3.31}, "structure": {"cell": {"a": 6.82, "b": 31.302, "c": 6.832, "beta": 119.04}, "sites": [["K", "4e", 0.2087, 0.2181, 0.4453], ["K", "4e", 0.215, 0.6129, 0.9593], ["K", "4e", 0.2248, 0.7256, 0.9405], ["K", "4e", 0.2292, 0.5009, 0.959], ["K", "4e", 0.2485, 0.111, 0.4581], ["K", "4e", 0.3429, 0.5527, 0.5015], ["K", "4e", 0.3641, 0.1574, 0.0041], ["In", "4e", 0.1592, 0.6659, 0.5014], ["In", "4e", 0.172, 0.0552, 0.9993], ["O", "2a", 0, 0, 0], ["O", "4e", 0.031, 0.6043, 0.4966], ["O", "4e", 0.0654, 0.2103, 0.0005], ["O", "4e", 0.1827, 0.6724, 0.214], ["O", "4e", 0.181, 0.057, 0.7064], ["O", "4e", 0.4584, 0.67, 0.7931], ["O", "4e", 0.4712, 0.0575, 0.2883]], "relaxed_in": "r²SCAN", "starting_structure": "a calculated one from the Materials Project"}, "ground_state": {"method": "r²SCAN", "program": "dft", "energy_above_hull_meV_per_atom": 5, "band_gap_eV": 2.39, "magnetic_order": "none"}, "notes_on_the_results": {"notes": ["The valence bands are as high at a point near k = (0.17, 0.17, 0.12), to within 0.01 eV.", "Spin–orbit coupling doesn't change the gap in r²SCAN on this structure, and so is taken not to change HSE06's."]}, "run_times": {"this_property": ["HSE06 single point with band energies (62 atoms, 9 k-points, bands at 1 k-point): 58 s on 32 vCPUs (Intel Xeon).", "r²SCAN+SOC single point with band energies (62 atoms, 12 k-points, with a search for the band edges over many further k-points): 5.8 min on 16 vCPUs (Intel Xeon).", "Together these used 2.1 vCPU-hours.", "Of these, the runs added for a study of the band edges with spin–orbit coupling (methods run: r²SCAN+SOC) used 93 vCPU-minutes.", "A calculation may also rest on runs that weren't added for it."]}}